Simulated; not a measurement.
{"formula": "ScH2Cl3", "space_group": "P6_3/mmc", "property": "band gap", "method": {"name": "HSE06, without phonons or spin–orbit coupling, but for the values that name the coupling", "program": "dft", "known_error": "In our tests on 150 semiconductors to which it gave 1 to 4 eV, HSE06 missed the measured gap by 0.3 eV on average, and was up to about 1 eV too narrow in ionic ones."}, "structure": {"cell": {"a": 6.985, "c": 6.376}, "sites": [["Sc", "2a", 0, 0, 0], ["H", "4f", "1/3", "2/3", 0.1916], ["Cl", "6h", 0.8414, 0.6828, 0.25]], "relaxed_in": "r²SCAN+rVV10", "starting_structure": "a calculated one from the Alexandria database"}, "values": {"band_gap_eV": 3.94, "gap_type": "direct", "valence_top_at": "Γ", "conduction_bottom_at": "Γ", "least_direct_gap_eV": 3.94, "band_gap_with_spin_orbit_eV": 3.94}, "ground_state": {"method": "r²SCAN+rVV10", "program": "dft", "energy_above_hull_meV_per_atom": 62, "band_gap_eV": 2.9, "magnetic_order": "none"}, "notes_on_the_results": {"notes": ["Spin–orbit coupling doesn't change the gap in r²SCAN on this structure, and so is taken not to change HSE06's."]}, "run_times": {"this_property": ["HSE06 single point with band energies (12 atoms, 4×4×4 k-mesh, bands at 1 k-point): 15 s on 16 vCPUs (Intel Xeon).", "r²SCAN single point, 2 runs (12 atoms): 12 s (4×4×4 k-mesh) and 15 s (162 k-points) on 4 vCPUs (Intel Xeon).", "r²SCAN single point with band energies, 2 runs (12 atoms, 4×4×4 k-mesh): 7 s (bands at 3 k-points) and 16 s (bands at 40 k-points) on 4 vCPUs (Intel Xeon).", "r²SCAN+SOC single point with band energies (12 atoms, 4×4×4 k-mesh, with a search for the band edges over many further k-points): 7 s on 16 vCPUs (Intel Xeon).", "Together these used 9.2 vCPU-minutes.", "Of these, the runs added for a study of the band edges with spin–orbit coupling (methods run: r²SCAN, r²SCAN+SOC) used 5.2 vCPU-minutes.", "A calculation may also rest on runs that weren't added for it."]}}